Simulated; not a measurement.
{"formula": "Nb2PtN", "space_group": "Cmcm", "property": "Bader charges", "method": {"name": "r²SCAN, with Bader's analysis of the density", "program": "our DFT code", "known_error": "In our tests on over 100 crystals, our DFT code's and VASP's mean charges of an element differed by 0.01 e in the median, and by about 0.3 e at most, in perchlorates, where our DFT code's match a calculation with all the electrons."}, "notes": ["Sites are numbered by element in the order of the structure's list, and are given only where an element's atoms differ by 0.05 e or more.", "A Bader charge is not an oxidation state: in a salt it's usually smaller, and in an alloy it also counts how the atoms share the space.", "Our own script averages the atoms' charges, and gives any maximum of the density on a bond between two like atoms of a non-metal or metalloid to those atoms.", "Electrons between the atoms, as in an electride, count as an atom's unless the density has a maximum there.", "The values leave out spin–orbit coupling."], "values": {"mean_charges_e": {"Nb": 1.43, "Pt": -1.14, "N": -1.73}, "charges_of_unlike_sites_e": {"Nb1": 1.47, "Nb2": 1.4}, "mean_basin_volumes_Å3": {"Nb": 12.6, "Pt": 19.3, "N": 10.0}}, "structure": {"cell": {"a": 2.898, "b": 17.224, "c": 4.368}, "sites": [["Nb", "4c", 0, 0.1041, 0.25], ["Nb", "4c", 0, 0.2963, 0.25], ["Pt", "4c", 0, 0.4533, 0.25], ["N", "4c", 0, 0.6997, 0.25]], "relaxed_in": "r²SCAN", "starting_structure": "a calculated one from the Alexandria database"}, "ground_state": {"method": "r²SCAN", "program": "our DFT code", "energy_above_hull_meV_per_atom": 49, "magnetic_order": "none"}, "run_times": {"this_property": ["Our DFT code, r²SCAN single point with Bader charges (8 atoms, 960 k-points): 27 s on 4 vCPUs (AMD EPYC)."]}}